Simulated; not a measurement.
{"formula": "La2AgIn2", "space_group": "C2/m", "property": "plasma frequency and Fermi velocity", "method": {"name": "r²SCAN", "program": "Our DFT code and BoltzTraP2 26.3.1", "known_error": "In our tests on 28 metals, its plasma frequencies missed the measured ones by 13% in the median and were mostly too high, most of all in the magnets Fe and FeSn, at 1.7 and 2.6 times the measured."}, "notes": ["BoltzTraP2 interpolated the bands from 1667 irreducible k-points. The sums over the Fermi surface are at 300 K, without spin–orbit coupling. The plasma frequency is Drude's, unscreened. All electrons are taken to have one mean free path λ, which isn't calculated. Correlations that make electrons heavier are left out."], "structure": {"cell": {"a": 11.443, "b": 4.883, "c": 11.726, "beta": 117.27}, "sites": [["La", "4i", 0.0224, 0, 0.3346], ["La", "4i", 0.181, 0, 0.1077], ["Ag", "4i", 0.2743, 0, 0.6551], ["In", "4i", 0.3578, 0, 0.4351], ["In", "4i", 0.4757, 0, 0.1155]], "relaxed_in": "r²SCAN", "starting_structure": "a calculated one from the Alexandria database"}, "values": {"plasma_frequency_eV": 2.35, "rms_fermi_velocity_1e5_m_per_s": 2.82, "resistivity_times_mean_free_path_1e-16_ohm_m2": 27.3, "lowest_plasma_frequency_eV": 1.89, "highest_plasma_frequency_eV": 2.81, "resistivity_times_mean_free_path_along_best_axis_1e-16_ohm_m2": 20.3, "resistivity_times_mean_free_path_along_worst_axis_1e-16_ohm_m2": 38.7}, "ground_state": {"method": "r²SCAN", "program": "our DFT code", "energy_above_hull_meV_per_atom": 35, "magnetic_order": "none"}, "repeats": [{"of": "a sum over the Fermi surface", "report": ["Fermi surface at 300 K, on the structure that our DFT code relaxed, by BoltzTraP2 on VASP's bands in r²SCAN without spin–orbit coupling.", "The plasma frequency is 2.81 eV along b, 2.25 at 3° from [10−1] and 1.89 at 5° from [101], with a root mean square of 2.35. The root-mean-square velocity is 2.82 × 10⁵ m/s. On its own k-mesh and at 300 K, this sum has 0.77 states per eV and atom at the Fermi level.", "With one mean free path for all electrons, the resistivity times that path is 20.3 × 10⁻¹⁶ Ω m² along b, 28.7 along [10−1] and 38.8 along [101], with a harmonic mean of 27.3.", "Each run chooses its own uniform k-mesh, which here has 6,468 points, so part of any difference from another run may be the mesh's."], "run_times": {"this_calculation": ["BoltzTraP2, band interpolation and Boltzmann transport, 4 runs (10 atoms, 7 bands): from 2 s (242 irreducible k-points) to 13 s (1,667 irreducible k-points) on 4 vCPUs, summing to 22 s."]}}], "notes_on_the_results": {"notes": ["The plasma frequency is 2.81 eV along b, 2.25 at 3° from [10−1] and 1.89 at 5° from [101], with a root mean square of 2.35. On their own k-mesh, these sums have 0.77 states per eV and atom at the Fermi level.", "The resistivity times λ is 20.3 × 10⁻¹⁶ Ω m² along b, 28.8 along [10−1] and 38.7 along [101], with a harmonic mean of 27.3."]}, "run_times": {"this_property": ["Our DFT code, r²SCAN single point with band energies, 7 runs (10 atoms, 192 k-points): from 16 s (bands at 82 k-points) to 71 s (bands at 1,667 k-points) on 16 vCPUs (AMD EPYC), summing to 4.2 min.", "BoltzTraP2, band interpolation and Boltzmann transport, 4 runs (10 atoms, 7 bands): from 2 s (82 irreducible k-points) to 15 s (1,667 irreducible k-points) on 4 vCPUs, summing to 23 s.", "Together these used 70 vCPU-minutes."]}}